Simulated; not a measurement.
{"formula": "GdPSe3S", "space_group": "P-1", "property": "one free layer's structure and bands, and the energy to peel it off the crystal", "method": {"name": "r²SCAN+rVV10, with HSE06 for the gap that is marked so", "program": "dft", "known_error": "Layers with moments or a Hubbard U are all but untested against measurement, and in our tests of r²SCAN+rVV10 on others its exfoliation energies lay within the wide scatter of measurements for three crystals and 35% under the one measurement for a fourth, the gaps of 11 monolayers were on average a fifth narrower than tunnelling spectra give on a substrate (which itself narrows them), and the ionisation energies of three dichalcogenides were within 0.15 eV of the usual values on a substrate, so that with the narrow gaps their affinities came out 0.4 to 0.6 eV too large, while wide-gap BN's ionisation energy was 1.5 eV too small. Those tests were all without HSE06."}, "notes": ["The gap is called direct or indirect in the zone of the layer's magnetic cell.", "Here k is in the reciprocal vectors of the layer's cell.", "The layer's values leave out spin–orbit coupling.", "The free layer keeps the order of spins that it has within the crystal, and no other was tried.", "The shortest contact between the crystal's layers is Se–Se.", "The layer was relaxed with about 14 Å of vacuum between its images, keeping its symmetry, and wasn't tested for distortions or unstable vibrations. Its cell is converged to about 0.3% by its stress, with any steps made between relaxations in fixed cells.", "The space group and the ground state are the bulk crystal's, as are the sizes of the errors in the later notes, though their warnings about the method hold for the layer too.", "The remaining notes are on the crystal's structure and ground state.", "The gap in r²SCAN+rVV10 is typically 20 to 30% too narrow, by our tests.", "r²SCAN+rVV10 can choose the wrong magnetic order, or give one to a crystal that really has none."], "caution": "Some of these results are doubtful; see the notes after them.", "values": {"exfoliation_energy_meV_per_Å2": 15.4, "exfoliation_energy_meV_per_atom": 57, "layer_band_gap_eV": 2.06, "layer_gap_is_direct": null, "layer_least_direct_gap_eV": 2.11, "layer_least_direct_gap_at": "k = (0.5, −0.5)", "layer_band_gap_hse06_eV": 2.68, "layer_ionisation_energy_eV": 6.4, "layer_electron_affinity_eV": 4.34, "layer_magnetic_order": "antiferromagnetic", "layer_thickness_between_outermost_nuclei_Å": 5.62, "layer_strain_when_freed_percent": {"least": -1.1, "greatest": -0.3}, "layer_spacing_in_the_crystal_Å": 7.07, "shortest_contact_between_layers_Å": 3.64}, "structure": {"free_layer": {"layer_group_in_its_standard_setting": "p-1", "cell": {"a": 8.989, "b": 9.721, "gamma": 90.91}, "columns": ["element", "x", "y", "height_Å", "moment_within_its_sphere_μB"], "atoms": [["Gd", 0.0061, 0.786, -0.438, -6.99], ["Gd", 0.5061, 0.286, -0.438, 6.99], ["Gd", 0.4939, 0.714, 0.438, -6.99], ["Gd", 0.9939, 0.214, 0.438, 6.99], ["P", 0.2669, 0.02, -1.514, 0.0], ["P", 0.7669, 0.52, -1.514, 0.0], ["P", 0.2331, 0.48, 1.514, 0.0], ["P", 0.7331, 0.98, 1.514, 0.0], ["Se", 0.401, 0.1482, -2.811, -0.01], ["Se", 0.901, 0.6482, -2.811, 0.01], ["Se", 0.2992, 0.7968, -1.836, 0.02], ["Se", 0.7992, 0.2968, -1.836, -0.02], ["Se", 0.1949, 0.43, -0.639, -0.01], ["Se", 0.6949, 0.93, -0.639, 0.01], ["Se", 0.3051, 0.07, 0.639, -0.01], ["Se", 0.8051, 0.57, 0.639, 0.01], ["Se", 0.2008, 0.7032, 1.836, 0.02], ["Se", 0.7008, 0.2032, 1.836, -0.02], ["Se", 0.099, 0.3518, 2.811, -0.01], ["Se", 0.599, 0.8518, 2.811, 0.01], ["S", 0.0415, 0.0392, -1.811, 0.0], ["S", 0.5415, 0.5392, -1.811, 0.0], ["S", 0.4585, 0.4608, 1.811, 0.0], ["S", 0.9585, 0.9608, 1.811, 0.0]], "relaxed_in": "r²SCAN+rVV10"}, "bulk_crystal": {"cell": {"a": 6.599, "b": 6.74, "c": 7.076, "alpha": 88.02, "beta": 87.64, "gamma": 85.19}, "sites": [["Gd", "2i", 0.2064, 0.2121, 0.0623], ["P", "2i", 0.2973, 0.7571, 0.7931], ["Se", "2i", 0.1042, 0.5097, 0.7484], ["Se", "2i", 0.3741, 0.7651, 0.0973], ["Se", "2i", 0.4343, 0.2563, 0.3922], ["S", "2i", 0.0962, 0.0038, 0.7451]], "relaxed_in": "r²SCAN+rVV10", "starting_structure": "a calculated one from the Open Quantum Materials Database"}}, "ground_state": {"method": "r²SCAN+rVV10", "program": "dft", "energy_above_hull_meV_per_atom": 5, "magnetic_order": "antiferromagnetic", "kind_of_order_is_decided_in_this_method": false}, "notes_on_the_results": {"notes": ["The layer's gap comes out indirect, with its valence top at k = (0.5, −0.5) and its conduction bottom at Γ, but by under 0.1 eV, too little for the method to settle.", "In HSE06, by the DFT code, at the same positions and without spin–orbit coupling, the layer's gap is 2.68 eV. The crystal's gap in HSE06 is 2.19 eV.", "The cell given is the layer's magnetic one, with 2 times the area of its chemical cell.", "The remaining notes are on the crystal's structure and ground state.", "The magnetic order is undecided, since the lowest states are too close to rank with confidence.", "The gap depends on the order: in r²SCAN+rVV10 and on the same k-points, another state, with a net moment of 7.0 μB per formula unit, has a gap that is 0.12 eV narrower."]}, "run_times": {"this_property": ["r²SCAN+rVV10 single point, 9 runs (24 atoms, spin-polarised): from 19 s to 49 s (both of those: 36 k-points) on 16 vCPUs, summing to 5.1 min.", "r²SCAN+rVV10 relaxation in a fixed cell, 5 runs (24 atoms, 9 k-points, spin-polarised, cell with vacuum): from 25 s to 85 s (both of those: 6 steps) on 16 vCPUs, summing to 4.4 min.", "r²SCAN+rVV10 single point with band energies, 2 runs (24 atoms, 9 k-points, spin-polarised, cell with vacuum): 2.0 min (bands at 62 k-points) and 2.3 min (bands at 61 k-points) on 16 vCPUs (AMD EPYC).", "HSE06 single point with band energies, 2 runs (24 atoms, spin-polarised): 2.1 min (12 k-points, bands at 7 k-points) and 4.2 min (4 k-points, bands at 4 k-points, cell with vacuum) on 32 vCPUs (Intel Xeon).", "Together these used 7.0 vCPU-hours."]}}